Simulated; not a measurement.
{"formula": "C32H20Co2N2O8", "space_group": "C2/m", "property": "refractive index and optical absorption", "method": {"name": "r²SCAN+rVV10 by independent particles, moved to HSE06's gap, without excitons, local fields, phonons or spin–orbit coupling", "program": "dft"}, "notes": ["Local fields would lower the index and the absorption most for light polarised perpendicular to its layers. In our tests on four layered semiconductors, that index less the one within the layers was 0.2 to 0.6 too high, so a large birefringence may be half the real one, and a small one many times too small or of the wrong sign.", "The onsets share the error of HSE06's gap. In our tests on eight compounds of Cr, Fe, Co or Ni without moments, HSE06's gap was always wider than the measured one, by 0.5 to 2.3 eV, about as much as it lay above plain r²SCAN's.", "The remaining notes are on the crystal's structure and ground state.", "The gap in r²SCAN+rVV10 is typically 20 to 30% too narrow, by our tests."], "caution": "Some of these results are doubtful; see the notes after them.", "values": {"refractive_index_at_long_wavelengths": 1.87, "electronic_permittivity": 3.5, "refractive_index_at_589_nm": 1.95, "refractive_index_at_589_nm_by_polarisation": {"along b": 1.73, "at 17° from a": 1.92, "at 39° from c": 2.19}, "birefringence_at_long_wavelengths": 0.368, "birefringence_at_589_nm": 0.465, "abbe_number": 10, "onset_of_direct_absorption_at_1_per_μm_eV": 2.85, "onset_above_band_gap_eV": 0.02, "onset_of_direct_absorption_at_10_per_μm_eV": 2.93, "direct_absorption_at_589_nm_per_μm": 0, "efficiency_of_an_ideal_solar_cell_0.5_μm_thick_by_direct_absorption_percent": 4.9}, "structure": {"cell": {"a": 7.279, "b": 20.285, "c": 9.33, "beta": 112.45}, "sites": [["N", "4i", 0.1409, 0, 0.1533], ["H", "4i", 0.0996, 0, 0.7807], ["H", "4i", 0.3517, 0, 0.0555], ["H", "8j", 0.0429, 0.231, 0.1172], ["H", "8j", 0.0625, 0.3943, 0.1081], ["H", "8j", 0.1859, 0.2223, 0.3989], ["H", "8j", 0.2284, 0.3297, 0.9641], ["Co", "4i", 0.3684, 0, 0.3831], ["C", "4i", 0.0546, 0, 0.8789], ["C", "4i", 0.1936, 0, 0.0305], ["C", "8j", 0.0333, 0.2016, 0.8257], ["C", "8j", 0.0448, 0.1606, 0.5855], ["C", "8j", 0.0472, 0.1974, 0.3345], ["C", "8j", 0.1727, 0.4163, 0.4019], ["C", "8j", 0.1981, 0.3675, 0.1688], ["C", "8j", 0.2089, 0.1685, 0.9102], ["C", "8j", 0.223, 0.128, 0.6698], ["O", "8j", 0.0007, 0.4347, 0.6863], ["O", "8j", 0.2397, 0.0649, 0.4592]], "relaxed_in": "r²SCAN+rVV10", "starting_structure": "a measured one from the Crystallography Open Database"}, "ground_state": {"method": "r²SCAN+rVV10", "program": "dft", "energy_above_hull_meV_per_atom": 205, "magnetic_order": "none"}, "notes_on_the_results": {"notes": ["The shift to HSE06's gap, of 1.28 eV, is probably set by d or f levels. It would then be false for the other transitions, and this spectrum far from the real one.", "Every transition is moved up by 1.28 eV, which makes the least direct gap 2.85 eV, as in HSE06. The band gap in HSE06 is 2.83 eV, and without phonons nothing is absorbed between the two.", "The transition across r²SCAN+rVV10's least direct gap, at Γ, is weak: its Kane energy 2|p|²/m is 0.24 eV, as a mean over polarisations. That is summed over the 2 transitions within about 0.03 eV of the lowest. The first transition at that point whose mean Kane energy is 1 eV or more lies 2.86 eV higher. But absorption is strong just above that gap, so the transition across the least direct gap doesn't describe the edge.", "Some polarisation reaches 1 per μm at 2.85 eV, and at 3.57 eV all of them do, a spread of 0.72 eV. The first polarisation lies at 46° from c and the last at 13° from a, 80° apart. In between, the strongest absorption falls back to 0.06 per μm, at 3.17 eV.", "Up to 10 eV, the mean ε₂, smoothed by 0.1 eV, has 5 peaks, of which the lowest in energy and the most prominent are 1.1 at 3.0 eV, 3.0 at 4.0 eV, 2.4 at 5.3 eV and 5.4 at 6.0 eV.", "Sunlight (AM1.5G) offers 2.9 mA/cm² above the band gap of 2.83 eV, of which a film 500 nm thick on a mirror, with no reflection at its front, absorbs 2.1. With only the radiative loss of a perfect absorber with that gap, a film's efficiency would be 4.9%.", "If this gap lies between the filled and the empty d levels of Co, HSE06 may overstate it, since in pyrite it sets such levels over 1 eV farther apart than GW does (Zhang and Jiang, 2021, Front. Chem. 9, 747972). The onsets would then be too high, and the index too low.", "The remaining notes are on the crystal's structure and ground state.", "Its volume ends 7% smaller than in the measured structure from which it began. The calculation leaves out thermal and zero-point expansion.", "The crystal's relaxation began in space group P-1 with 64 atoms in the primitive cell, and ended within 0.03 Å of the higher symmetry of space group C2/m."], "on_the_method": {"known_error": "In our test on pyrite, in which so large a shift was set by d levels, this method put the edge of absorption over 1 eV too high."}}, "run_times": {"this_property": ["HSE06 single point with band energies (64 atoms, 18 k-points, bands at 7 k-points): 52 s on 32 vCPUs (Intel Xeon).", "r²SCAN+rVV10 single point with independent-particle optics (64 atoms, 36 k-points, 284 bands, k·p interpolation between the k-points): 70 s on 16 vCPUs (AMD EPYC).", "r²SCAN+rVV10 single point with independent-particle optics (64 atoms, 36 k-points, 1 k-point for the optics, 93 empty bands): 45 s on 16 vCPUs (AMD EPYC).", "Together these used 58 vCPU-minutes."]}}